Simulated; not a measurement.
{"material": "amorphous SiO₂/largely crystalline HfO₂ with an oxide layer of Tb", "family": "dipole layers between amorphous silica and largely crystalline hafnia", "design": {"dopant": "Tb", "codopant": null, "share": 50}, "added_cations_1e14_per_cm2": {"Tb": 7.26}, "method": "Learned potentials made this structure. NEP89 quenched the two films, and PET-MAD relaxed them, and then, with every mass set to 25 u, melted the middle of the stack at 5000 K, held it at 3200 K for 4.5 ps, cooled it to 1400 K in 9 ps and then to 100 K, and relaxed it. r²SCAN in our DFT code at 500 eV (PAW, Γ point, dipole correction) then relaxed it for up to 12 steps, towards 0.12 eV/Å. Atoms tagged 0 stayed where the potentials put them, and those tagged 2 moved as one body. The undoped stacks' and crystalline oxides' values were calculated beforehand in our DFT code, with the same PAW files. A threshold shift is the vacuum step of a blank, which is the same stack with a layer of HfO₂, less this stack's. The learned potential is poor for open 4f shells, so it melted Y in place of Tb, and only the DFT relaxation tells the two apart. There Tb is trivalent, with its 4f electrons held in the core, so their levels are left out of the gap.", "check_against_measurements": "This method missed its check: for six elements, differences between mean shifts were 0.32 V off, where 0.25 was allowed and predicting no change gives 0.44. That supports a large change's direction, and not its size. The other quantities are unchecked. No measured shift was compared for Tb.", "limits": "There is no silicon channel, gate metal or fixed charge, and the layer was put at the interface by hand. The potentials have no explicit long-range electrostatics. PET-MAD's energies favour large dipoles more than r²SCAN's do, so it probably exaggerates differences between layers. The slab's free faces can set its gap. The melt's height is fixed by an assumed volume for each oxide, which the added thickness mostly repeats.", "note": "This is one small glass. Its step scatters from glass to glass by 0.6 to 1.2 V, depending on the layer, so only the mean of many is a prediction. A state's shares are as our DFT code divides it among the atoms, and another division would give other shares.", "caution": "Some of these results are doubtful; see the notes after them.", "zero_of_the_shifts": "The blank only adds HfO₂ to HfO₂, which should shift nothing, yet its vacuum step lies 0.26 ± 0.05 V from that of the stack with no layer, for an unknown cause. So the zero of these shifts is unsure by about that much, and those from the blank were mostly more negative than the measured ones.", "threshold_shift_of_all_cells_V": {"mean": -0.387, "standard_error": 0.08, "cells": 128, "mean_from_the_stack_with_no_layer": -0.123}, "r2SCAN": {"vacuum_step_hafnia_less_silica_eV": -2.909, "slab_gap_eV": 2.971, "highest_filled_state_shares": {"Si": 0.04, "O": 0.95, "Hf": 0.0, "Tb": 0.01}, "lowest_empty_state_shares": {"Si": 0.0, "O": 0.4, "Hf": 0.6, "Tb": 0.0}, "threshold_shift_V": 1.401, "largest_force_left_eV_per_angstrom": 0.199, "dopants": {"Tb": {"effective_coordination_number": 5.42, "oxygen_bond_angstrom": 2.267, "share_of_its_oxygens_on_Si": 0.42, "share_of_its_oxygens_on_Hf": 0.66}}, "Si_O_Si_bridges": 41, "oxygens_on_one_Si": 14, "O_O_bonds": 0}, "structure_from_the_learned_potentials": {"cell_angstrom": [10.5, 10.5, 29.0], "elements": "Si O O O O O O Si O Si O O Si O Si Si O O O O O O O Si O Si Si Si O Si O O Si O Si O O O Si Si O O O O O O Si Si O O O O O O Si Si O O O O O Si Si O O O O Si O Si O Si O Hf Hf O Hf Hf Hf O O Hf Hf O O Hf Hf O Hf O O O O O O O Hf O Hf Hf O O O Hf O O O O O O Hf O O Hf O O O Hf O O O Hf O O O Hf O Hf O O O O O O O Hf Hf O Hf Hf O O O O Tb O Tb O O Tb Tb O Tb O O O O Tb Tb O Tb O O O", "tags": "00010101010100010110011010101001110000010110100111100011001011001011111012222121222122121121212221111221221122111111122222211221112121211221211111111111111111111111", "positions_angstrom": [[4.192, 7.309, 6.194], [10.113, 2.678, 6.87], [5.676, 0.878, 5.072], [2.36, 6.831, 10.722], [7.445, 2.252, 6.578], [3.295, 4.918, 12.317], [2.158, 2.069, 6.349], [5.761, 9.858, 11.036], [2.629, 6.923, 5.967], [3.76, 1.493, 14.253], [1.363, 6.406, 8.295], [1.108, 6.207, 12.991], [7.486, 5.762, 8.528], [6.693, 7.176, 8.415], [5.198, 10.013, 5.891], [8.396, 0.269, 9.712], [8.448, 8.192, 6.328], [7.435, 5.269, 10.065], [9.488, 8.542, 12.818], [10.499, 6.681, 5.927], [5.989, 3.708, 5.204], [3.514, 3.121, 10.33], [10.326, 7.615, 10.238], [3.377, 1.341, 7.144], [1.286, 9.102, 11.753], [1.363, 6.176, 6.667], [0.575, 2.387, 14.011], [5.959, 2.256, 5.954], [4.438, 0.196, 11.106], [1.162, 3.162, 7.03], [6.44, 9.789, 6.912], [10.105, 1.195, 13.549], [0.994, 6.481, 9.897], [6.364, 9.346, 12.485], [8.837, 1.728, 7.175], [5.156, 6.067, 5.835], [8.263, 9.516, 8.731], [6.666, 4.734, 7.574], [5.213, 7.354, 9.032], [0.203, 4.946, 12.268], [4.788, 8.552, 5.288], [4.888, 1.958, 15.311], [4.95, 6.072, 9.994], [4.737, 2.256, 7.054], [7.059, 0.4, 10.637], [1.644, 3.34, 8.586], [6.424, 5.077, 5.98], [6.545, 1.862, 15.214], [0.121, 2.98, 15.452], [3.899, 2.385, 12.868], [3.518, 7.448, 13.124], [8.926, 6.031, 7.845], [8.643, 1.626, 8.782], [3.774, 10.405, 6.56], [4.051, 3.586, 11.767], [6.096, 5.469, 11.019], [4.245, 7.67, 7.792], [7.83, 5.786, 5.48], [5.457, 8.643, 10.001], [1.404, 4.589, 6.344], [9.192, 5.154, 12.642], [10.298, 8.801, 11.37], [8.938, 6.659, 6.334], [8.978, 0.225, 6.562], [3.878, 10.422, 13.952], [2.813, 1.052, 8.642], [0.488, 5.102, 10.655], [2.297, 2.266, 9.649], [1.47, 1.583, 10.809], [2.649, 6.42, 12.283], [6.356, 6.304, 12.356], [8.029, 9.513, 7.12], [0.66, 6.86, 20.226], [9.519, 1.59, 23.501], [4.271, 9.424, 22.4], [0.773, 7.985, 23.925], [6.02, 1.589, 23.502], [2.377, 3.292, 19.288], [9.519, 6.84, 23.5], [4.341, 9.674, 20.168], [2.521, 8.307, 22.108], [7.769, 9.427, 22.403], [2.521, 6.836, 23.497], [7.949, 4.486, 20.223], [0.767, 5.544, 23.867], [0.77, 4.173, 22.399], [10.496, 8.329, 18.942], [7.765, 5.546, 23.874], [9.766, 5.329, 19.764], [0.725, 9.716, 20.332], [7.771, 2.739, 23.927], [9.344, 1.347, 17.839], [6.021, 3.059, 22.112], [3.713, 1.72, 19.745], [7.772, 7.988, 23.928], [4.27, 7.985, 23.926], [7.769, 4.176, 22.402], [2.071, 5.308, 18.446], [10.326, 7.709, 14.673], [5.715, 1.221, 19.841], [8.848, 9.525, 19.291], [2.52, 3.057, 22.107], [4.268, 2.736, 23.926], [2.541, 10.48, 19.558], [7.765, 0.297, 23.876], [9.508, 0.337, 21.916], [9.322, 6.777, 18.356], [7.158, 2.09, 16.698], [0.773, 2.735, 23.925], [2.516, 0.332, 21.915], [2.68, 6.445, 19.861], [2.325, 8.244, 18.739], [4.632, 6.985, 19.286], [7.9, 3.072, 18.246], [0.783, 4.085, 20.355], [0.396, 9.578, 17.463], [9.717, 4.078, 18.161], [0.771, 9.423, 22.399], [9.519, 8.311, 22.112], [6.016, 0.336, 21.916], [0.767, 0.294, 23.869], [4.27, 4.174, 22.399], [2.517, 5.582, 21.914], [6.783, 8.15, 17.643], [0.802, 3.567, 12.919], [6.02, 6.837, 23.501], [6.014, 5.586, 21.914], [4.964, 8.685, 18.22], [2.046, 3.072, 17.372], [2.803, 0.026, 17.563], [4.271, 0.294, 23.871], [9.306, 5.88, 15.416], [6.021, 8.31, 22.112], [7.854, 1.651, 19.924], [9.508, 5.586, 21.915], [7.836, 6.681, 16.65], [9.678, 0.769, 19.787], [9.52, 3.061, 22.112], [2.52, 1.587, 23.499], [2.156, 8.715, 16.539], [4.27, 5.543, 23.87], [7.107, 0.306, 14.941], [1.126, 9.206, 14.925], [3.898, 4.5, 20.217], [7.471, 5.046, 13.807], [6.005, 0.014, 18.315], [5.903, 5.169, 19.517], [7.156, 5.017, 17.628], [7.11, 2.897, 14.142], [5.227, 8.226, 14.054], [7.933, 10.166, 17.085], [8.858, 8.486, 15.783], [0.947, 1.315, 16.859], [2.098, 1.724, 14.515], [9.462, 10.198, 10.858], [6.578, 6.676, 15.101], [4.174, 8.396, 16.387], [0.65, 4.811, 16.631], [8.324, 0.02, 13.039], [1.098, 1.533, 19.352], [2.565, 0.18, 12.026], [1.174, 6.954, 16.157], [5.952, 3.013, 19.008], [5.619, 3.989, 11.551]]}, "structure_after_r2SCAN": {"cell_angstrom": [10.5, 10.5, 29.0], "elements": "Si O O O O O O Si O Si O O Si O Si Si O O O O O O O Si O Si Si Si O Si O O Si O Si O O O Si Si O O O O O O Si Si O O O O O O Si Si O O O O O Si Si O O O O Si O Si O Si O Hf Hf O Hf Hf Hf O O Hf Hf O O Hf Hf O Hf O O O O O O O Hf O Hf Hf O O O Hf O O O O O O Hf O O Hf O O O Hf O O O Hf O O O Hf O Hf O O O O O O O Hf Hf O Hf Hf O O O O Tb O Tb O O Tb Tb O Tb O O O O Tb Tb O Tb O O O", "tags": "00010101010100010110011010101001110000010110100111100011001011001011111012222121222122121121212221111221221122111111122222211221112121211221211111111111111111111111", "positions_angstrom": [[4.192, 7.309, 6.194], [10.113, 2.678, 6.87], [5.676, 0.878, 5.072], [2.306, 6.935, 10.689], [7.445, 2.252, 6.578], [3.292, 5.01, 12.279], [2.158, 2.069, 6.349], [5.686, 9.892, 11.005], [2.629, 6.923, 5.967], [3.673, 1.802, 14.288], [1.363, 6.406, 8.295], [1.086, 6.303, 12.949], [7.486, 5.762, 8.528], [6.693, 7.176, 8.415], [5.198, 10.013, 5.891], [8.216, 0.317, 9.661], [8.448, 8.192, 6.328], [7.436, 5.256, 10.055], [9.43, 8.525, 12.587], [10.499, 6.681, 5.927], [5.989, 3.708, 5.204], [3.46, 3.129, 10.32], [10.235, 7.731, 10.022], [3.377, 1.341, 7.144], [1.15, 9.205, 11.491], [1.363, 6.176, 6.667], [0.499, 2.749, 13.869], [5.959, 2.256, 5.954], [4.286, -0.013, 11.426], [1.162, 3.162, 7.03], [6.44, 9.789, 6.912], [10.016, 1.504, 13.665], [0.949, 6.614, 9.828], [6.488, 9.504, 12.411], [8.837, 1.728, 7.175], [5.156, 6.067, 5.835], [8.263, 9.516, 8.731], [6.666, 4.734, 7.574], [5.213, 7.354, 9.032], [0.168, 5.083, 12.143], [4.788, 8.552, 5.288], [4.786, 2.39, 15.297], [4.915, 6.047, 9.932], [4.737, 2.256, 7.054], [6.76, 0.484, 10.344], [1.644, 3.34, 8.586], [6.424, 5.077, 5.98], [6.425, 2.385, 15.053], [0.161, 3.647, 15.179], [3.884, 2.452, 12.813], [3.43, 7.568, 13.1], [8.926, 6.031, 7.845], [8.643, 1.626, 8.782], [3.774, 10.405, 6.56], [4.021, 3.66, 11.709], [6.071, 5.466, 10.95], [4.245, 7.67, 7.792], [7.83, 5.786, 5.48], [5.396, 8.639, 10.016], [1.404, 4.589, 6.344], [9.182, 5.201, 12.593], [10.156, 8.912, 11.14], [8.938, 6.659, 6.334], [8.978, 0.225, 6.562], [3.675, 10.673, 14.303], [2.813, 1.052, 8.642], [0.4, 5.261, 10.555], [2.265, 2.25, 9.641], [1.425, 1.58, 10.802], [2.634, 6.506, 12.225], [6.301, 6.408, 12.221], [8.029, 9.513, 7.12], [0.78, 7.628, 19.819], [9.642, 2.358, 23.102], [4.394, 10.191, 22.001], [0.895, 8.752, 23.525], [6.143, 2.356, 23.102], [2.53, 4.052, 18.94], [9.642, 7.607, 23.101], [4.464, 10.422, 19.823], [2.644, 9.075, 21.708], [7.892, 10.194, 22.004], [2.643, 7.604, 23.098], [8.09, 5.231, 19.831], [0.89, 6.312, 23.468], [0.893, 4.941, 21.999], [10.744, 9.066, 18.43], [7.888, 6.314, 23.474], [9.899, 6.102, 19.356], [0.854, 10.456, 19.913], [7.894, 3.506, 23.528], [9.45, 2.105, 17.528], [6.143, 3.827, 21.713], [3.849, 2.466, 19.358], [7.894, 8.756, 23.529], [4.392, 8.752, 23.527], [7.891, 4.944, 22.002], [2.214, 6.075, 18.082], [10.469, 8.155, 14.323], [5.838, 1.967, 19.458], [9.06, 10.243, 18.849], [2.643, 3.824, 21.707], [4.391, 3.503, 23.527], [2.688, 11.213, 19.182], [7.888, 1.065, 23.477], [9.631, 1.105, 21.517], [9.447, 7.562, 17.969], [7.232, 2.675, 16.444], [0.895, 3.503, 23.526], [2.638, 1.1, 21.516], [2.799, 7.224, 19.487], [2.483, 9.04, 18.405], [4.758, 7.75, 18.994], [8.039, 3.792, 17.891], [0.917, 4.861, 19.97], [0.557, 10.328, 16.907], [9.877, 4.82, 17.788], [0.893, 10.191, 22.0], [9.642, 9.079, 21.713], [6.138, 1.104, 21.517], [0.89, 1.062, 23.469], [4.393, 4.942, 22.0], [2.64, 6.35, 21.515], [6.889, 8.858, 17.327], [0.832, 3.666, 12.598], [6.143, 7.604, 23.101], [6.137, 6.353, 21.515], [5.039, 9.397, 17.874], [2.256, 3.837, 17.027], [2.959, 0.743, 17.188], [4.393, 1.061, 23.472], [9.444, 6.537, 15.202], [6.144, 9.077, 21.713], [7.963, 2.357, 19.577], [9.63, 6.354, 21.516], [7.954, 7.413, 16.342], [9.804, 1.486, 19.427], [9.642, 3.828, 21.713], [2.643, 2.355, 23.1], [2.343, 9.586, 15.918], [4.392, 6.31, 23.471], [6.956, 0.838, 14.768], [1.239, 9.695, 14.245], [4.041, 5.245, 19.846], [7.482, 5.486, 13.75], [6.114, 0.711, 17.986], [6.04, 5.929, 19.12], [7.314, 5.708, 17.235], [6.843, 3.466, 13.995], [5.133, 8.559, 13.91], [8.037, 10.879, 16.775], [8.911, 9.228, 15.189], [1.024, 2.101, 16.647], [2.014, 2.093, 14.463], [9.24, 10.317, 10.875], [6.635, 7.274, 14.893], [4.262, 8.87, 16.123], [0.857, 5.537, 16.259], [8.375, 0.021, 13.203], [1.232, 2.288, 19.001], [2.328, 0.228, 12.212], [1.304, 7.769, 15.935], [6.088, 3.764, 18.64], [5.576, 4.01, 11.468]]}, "notes_on_the_results": {"known_limit": "Where our DFT code holds a lanthanide's 4f shell in the core, it uses pslibrary's PAW files with an added f projector. That projector was set by agreement with VASP, so a repeat in VASP isn't wholly independent. "}, "run_times": ["melt and quench of 2 cells with the learned potential PET-MAD, 64 runs (164 atoms): 2,140 to 5,360 s each on 4 vCPUs (AMD EPYC, Intel Xeon).", "r²SCAN relaxation in our DFT code, 128 runs (164 atoms): 125 to 1,209 s each on 16 vCPUs (AMD EPYC, Intel Xeon).", "HSE06 single point in our DFT code, 4 runs (164 atoms): 485 to 1,834 s each on 16 vCPUs (AMD EPYC, Intel Xeon)."]}